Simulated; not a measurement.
{"formula": "Sr6SbAs2I3", "space_group": "C2/m", "property": "orbital make-up of the electronic states", "method": {"name": "r²SCAN+rVV10, with Löwdin's projections of the states", "program": "our DFT code", "known_error": "In our tests on 61 crystals, our DFT code and VASP agreed within 0.05 eV on a centre and 1 point on a share nine times in ten, but another choice of orbitals often changes a share by 10 to 60% of itself, and typically moves a centre by 0.1 eV, or by 0.3 for an early metal's d and 0.7 for a metal's p."}, "notes": ["Our DFT code projects the states on free atoms' orbitals, made orthogonal by Löwdin's method, and our own script averages over energy, so counts and shares are approximate.", "A shell's centre is the mean energy of the middle 80% of its filled states, over all its element's atoms, and its marks are the means around their 10% and 90% points. Its count includes its share of the bonds, so a formally empty shell has one too.", "Energies are from the valence-band top, and states are counted down to −17 eV. A shell may have gaps between its marks, so its centre is a mean and needn't be a level. Weight in a distant band can pull a mark far out, and the centre too.", "The shares of the highest filled and the lowest empty state are means over any states that are degenerate with them. Those within 0.3 eV can differ, since a flatter band nearby can outweigh that state.", "The rest of the states lies in shells that aren't named, such as most elements' outer s, or in no orbital, as between the atoms. Most metals' empty p shells aren't projected on, so their neighbours' counts and shares take in part of that weight.", "The empty d shell of Sr is projected on for the shares, and not for the counts.", "The d shell of Sr is wide enough to take in part of the neighbours' states, so its weight in the filled states can be too high.", "These states are calculated without spin–orbit coupling, which would split I 5p and Sb 5p.", "The remaining notes are on the crystal's structure and ground state.", "The gap in r²SCAN+rVV10 is typically 20 to 30% too narrow, by our tests.", "With spin–orbit coupling a gap in r²SCAN+rVV10 is usually too narrow, so it needn't be nearer the real one than the gap without."], "values": {"filled_shells": {"Sb 5s": {"electrons_per_atom": 1.7, "centre_eV": -7.49, "lower_mark_eV": -7.5, "upper_mark_eV": -7.2}, "Sb 5p": {"electrons_per_atom": 5.0, "centre_eV": -0.49, "lower_mark_eV": -1.3, "upper_mark_eV": -0.1}, "As 4s": {"electrons_per_atom": 1.8, "centre_eV": -8.81, "lower_mark_eV": -8.9, "upper_mark_eV": -8.7}, "As 4p": {"electrons_per_atom": 5.0, "centre_eV": -0.72, "lower_mark_eV": -1.3, "upper_mark_eV": -0.2}, "I 5p": {"electrons_per_atom": 5.7, "centre_eV": -3.85, "lower_mark_eV": -4.4, "upper_mark_eV": -3.3}}, "shares_within_0.3_eV_of_the_valence_band_top_percent": {"Sb 5p": 39, "As 4p": 31, "Sr 4d": 27, "I 5p": 1, "the rest": 2}, "shares_within_0.3_eV_of_the_conduction_band_bottom_percent": {"Sr 4d": 93, "As 4p": 1, "I 5p": 1, "the rest": 5}, "shares_of_the_highest_filled_state_percent": {"As 4p": 38, "Sb 5p": 30, "Sr 4d": 27, "I 5p": 4, "the rest": 1}, "shares_of_the_lowest_empty_state_percent": {"Sr 4d": 95, "the rest": 5}}, "structure": {"cell": {"a": 8.087, "b": 14.005, "c": 8.236, "beta": 109.11}, "sites": [["Sr", "4i", 0.2782, 0, 0.7963], ["Sr", "8j", 0.2411, 0.1731, 0.2039], ["Sb", "2a", 0, 0, 0], ["As", "4g", 0, 0.3333, 0], ["I", "2d", 0, 0.5, 0.5], ["I", "4h", 0, 0.1653, 0.5]], "relaxed_in": "r²SCAN+rVV10", "starting_structure": "a calculated one from the Alexandria database"}, "ground_state": {"method": "r²SCAN+rVV10", "program": "our DFT code", "energy_above_hull_meV_per_atom": 7, "magnetic_order": "none"}, "run_times": {"this_property": ["Our DFT code, r²SCAN+rVV10 single point with density of states, 2 runs (12 atoms, 4×4×4 k-mesh, 567-point k-mesh for the density of states): 2.1 min each on 16 vCPUs (Intel Xeon).", "Of these, the runs added for the analysis of the shells (methods run: r²SCAN+rVV10) used 34 vCPU-minutes.", "Of these, the runs added for the analysis of the band edges (methods run: r²SCAN+rVV10) used 33 vCPU-minutes.", "A calculation may also rest on runs that weren't added for it."]}}